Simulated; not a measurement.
{"formula": "Cu2MgSiSe2S2", "space_group": "Fmm2", "property": "band gap under pressure", "method": {"name": "r²SCAN, from cells of slightly less and more volume with the shape and atoms relaxed, at 0 K", "program": "dft", "known_error": "In our tests of r²SCAN on nine mostly stiff crystals without moments, the gap's dE/d ln V was on average 1.0 eV from the measured one and its dE/dP 7 meV per GPa, though a soft crystal's error per GPa can be many times that."}, "notes": ["The remaining notes are on the crystal's structure and ground state.", "r²SCAN puts Cu's and Ag's filled d levels too high, so such a compound's gap is typically 0.6 to 1.1 eV too narrow, and can close."], "values": {"gap_slope_with_pressure_meV_per_GPa": 66.1, "gap_slope_with_log_volume_eV": -4.82, "least_direct_gap_slope_with_log_volume_eV": -4.82, "hydrostatic_bulk_modulus_GPa": 72.9}, "structure": {"cell": {"a": 7.811, "b": 7.832, "c": 10.548}, "sites": [["Cu", "8b", 0.25, 0.25, 0], ["Mg", "4a", 0, 0, 0.2234], ["Si", "4a", 0, 0, 0.7328], ["Se", "8c", 0, 0.2318, 0.864], ["S", "8d", 0.2214, 0, 0.6101]], "relaxed_in": "r²SCAN", "starting_structure": "a calculated one from the Open Quantum Materials Database"}, "ground_state": {"method": "r²SCAN", "program": "dft", "energy_above_hull_meV_per_atom": 25, "band_gap_eV": 1.67, "magnetic_order": "none"}, "notes_on_the_results": {"notes": ["With 2% less and more volume (steps of 0.02 in ln V), and the shape and atoms relaxed, the pressure changes by +1.52 and −1.39 GPa, which is a bulk modulus of 72.9 GPa. Each 1% of volume changes a by 0.28%, b by 0.30% and c by 0.42%.", "The r²SCAN gap changes by +96 meV when squeezed and by −97 meV when stretched, so dE/d ln V is −4.82 eV and dE/dP is 66.1 meV per GPa.", "The gap stays direct, so the least direct gap has nearly the same slope."]}, "run_times": {"this_property": ["r²SCAN relaxation in a fixed cell, 6 runs (8 atoms, 245 k-points): from 8 s (1 step) to 19 s (5 steps) on 16 vCPUs (AMD EPYC), summing to 79 s.", "r²SCAN single point with band energies, 3 runs (8 atoms, bands at 32 k-points): from 11 s (75 k-points) to 12 s (4×4×4 k-mesh) on 4 vCPUs (AMD EPYC), summing to 34 s.", "Together these used 23 vCPU-minutes."]}}